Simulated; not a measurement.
{"formula": "NiMnFeO4", "space_group": "Imma", "property": "lattice thermal conductivity", "of": {"temperature_K": 300}, "method": {"name": "harmonic phonons by finite displacements in r²SCAN+U", "program": "Our DFT code for the forces and phonopy 4.13 for the interpolation, with our own scripts for the force constants and sums", "known_error": "In our tests of r²SCAN, 11 of 136 crystals with a measured structure had an imaginary mode, and in 7 crystals whose lowest mode was at 20i to 73i cm⁻¹, VASP's lay within 9 cm⁻¹ of it."}, "notes": ["Wavevectors q are in the reciprocal axes of the conventional cell.", "The remaining notes are on the crystal's structure and ground state.", "In our tests on oxides, the gap in r²SCAN with a U missed measured ones by 0.5 eV on average, and was about as often too wide as too narrow.", "r²SCAN+U can choose the wrong magnetic order, or give one to a crystal that really has none."], "caution": "Some of these results are doubtful; see the notes after them.", "values": {"conductivity_W_per_m_K": null}, "structure": {"cell": {"a": 5.935, "b": 6.049, "c": 8.116}, "sites": [["Ni", "4c", 0.25, 0.25, 0.25], ["Mn", "4a", 0, 0, 0], ["Fe", "4e", 0, 0.25, 0.6341], ["O", "8h", 0, 0.0137, 0.2338], ["O", "8i", 0.2381, 0.25, 0.9977]], "relaxed_in": "r²SCAN+U (U = 2.4 eV on Ni, 1.7 eV on Mn and 2.5 eV on Fe)", "starting_structure": "a calculated one from the Materials Project"}, "ground_state": {"method": "r²SCAN+U", "program": "our DFT code", "energy_above_hull_meV_per_atom": 4, "magnetic_order": "ferrimagnetic"}, "notes_on_the_results": {"notes": ["No conductivity was calculated, since the Boltzmann equation needs every phonon to be real.", "With so small a gap the electrons are smeared by 0.15 eV, as a metal's are, which can put some of them across it.", "There are imaginary modes at 4 of the 5 wavevectors that were calculated. The lowest calculated mode is 226i cm⁻¹ at the zone-boundary point q = (0, 0, 1). It has 100% of its kinetic energy on O, and moves the atoms mostly along b. O moves furthest. So the crystal would distort at 0 K, unless zero-point motion prevents it. Heat can make such a structure stable, which harmonic phonons can't show."]}, "run_times": {"this_property": ["Our DFT code, r²SCAN+U single point, 66 runs (spin-polarised): from 14 s (14 atoms, 360 k-points) to 2.4 min (28 atoms, 180 k-points) on 16 vCPUs (AMD EPYC), summing to 93 min.", "phonopy, phonon spectrum and thermal properties from given force constants (14 atoms): 3 s on 4 vCPUs (AMD EPYC).", "phonopy, phonon density of states from given force constants (14 atoms): 2 s on 4 vCPUs (AMD EPYC).", "Together these used 25 vCPU-hours."]}}